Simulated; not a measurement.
{"formula": "Zr4Co2Al5", "space_group": "P2/m", "property": "electric field gradients and quadrupole couplings", "method": {"name": "r²SCAN", "program": "dft", "known_error": "In our tests on 74 crystals, none a known magnet or with a U, 83 quadrupole couplings lay typically 10% from the measured ones, but small ones can be far off, and in four salts with nearly degenerate d orbitals Fe's Mössbauer splittings were mostly 1.6 to 3 times too large."}, "notes": ["The gradients are for atoms at rest. Vzz is the tensor's principal value of largest size. A coupling is the size of eQVzz/h, for the isotope's tabulated quadrupole moment Q (Stone, IAEA, INDC(NDS)-0833, 2021). A site's number counts its element's sites in the structure's order.", "The gradients are those of the magnetic state, whose order, uneven filling of the orbitals or slight distortion can give a site a gradient or an asymmetry that the structure's symmetry forbids. Where it makes a site's atoms differ, the largest is given. An NQR line leaves out the hyperfine field of that order, which would split it.", "The remaining notes are on the crystal's structure and ground state.", "r²SCAN puts the magnetic metals Cr, Fe and Co too low in energy beside many of their compounds, so one that has been made can seem unstable, most of all where that element is among its competing phases.", "r²SCAN can give a metal moments that are too large, or that the real one lacks, and can choose the wrong order."], "caution": "Some of these results are doubtful; see the notes after them.", "values": {"sites": {"Zr1": {"Vzz_1e21_V_per_m2": 3.3, "asymmetry": 0.82, "isotope": "91Zr", "quadrupole_coupling_size_MHz": 14.0, "highest_NQR_line_MHz": 3.83}, "Zr2": {"Vzz_1e21_V_per_m2": -3.95, "asymmetry": 0.74, "isotope": "91Zr", "quadrupole_coupling_size_MHz": 16.8, "highest_NQR_line_MHz": 4.64}, "Co": {"Vzz_1e21_V_per_m2": 7.64, "asymmetry": 0.26, "isotope": "59Co", "quadrupole_coupling_size_MHz": 77.6, "highest_NQR_line_MHz": 16.5}, "Al1": {"Vzz_1e21_V_per_m2": -3.16, "asymmetry": 0.34, "Vzz_axis": "at 57° to its shortest bond (to Al)", "isotope": "27Al", "quadrupole_coupling_size_MHz": 11.2, "highest_NQR_line_MHz": 3.29}, "Al2": {"Vzz_1e21_V_per_m2": -2.34, "asymmetry": 0.38, "Vzz_axis": "at 14° to its shortest bond (to Co)", "isotope": "27Al", "quadrupole_coupling_size_MHz": 8.3, "highest_NQR_line_MHz": 2.42}, "Al3": {"Vzz_1e21_V_per_m2": -2.0, "asymmetry": 0.64, "Vzz_axis": "at 17° to its shortest bond (to Co)", "isotope": "27Al", "quadrupole_coupling_size_MHz": 7.1, "highest_NQR_line_MHz": 1.99}}}, "structure": {"cell": {"a": 6.986, "b": 3.184, "c": 8.815, "beta": 94.35}, "sites": [["Zr", "2m", 0.2717, 0, 0.5552], ["Zr", "2m", 0.3316, 0, 0.1357], ["Co", "2n", 0.4295, 0.5, 0.3593], ["Al", "1b", 0, 0.5, 0], ["Al", "2n", 0.0512, 0.5, 0.3117], ["Al", "2n", 0.3157, 0.5, 0.8439]], "relaxed_in": "r²SCAN", "starting_structure": "a calculated one from the Alexandria database"}, "ground_state": {"method": "r²SCAN", "program": "dft", "energy_above_hull_meV_per_atom": 126, "magnetic_order": "antiferromagnetic"}, "notes_on_the_results": {"notes": ["By Löwdin's projections, Al1's p orbital along the axis of Vzz holds 0.90 electrons, and the two across it 0.70 each on average; Al2's p orbital along the axis of Vzz holds 0.90 electrons, and the two across it 0.74 each on average; Al3's p orbital along the axis of Vzz holds 0.87 electrons, and the two across it 0.75 each on average. These counts move charge from anions to cations, so they compare only between sites with like neighbours, and to about 0.03 electron. In our tests such counts followed large changes of a gradient, but not always those of about 10%.", "At Zr1, Zr2 and Co, a coarser mesh of k-points may change the gradient by up to a quarter, or by 0.04 × 10²¹ V/m² where it is small.", "Where the asymmetry is near 1, Vzz's sign and axis say little."]}, "run_times": {"this_property": ["r²SCAN single point with electric field gradients, 2 runs (22 atoms, spin-polarised): 3.6 min (240 k-points) and 4.9 min (500 k-points) on 16 vCPUs (Intel Xeon).", "r²SCAN single point (22 atoms, 240 k-points, spin-polarised): 96 s on 16 vCPUs (AMD EPYC).", "Together these used 2.7 vCPU-hours."]}}